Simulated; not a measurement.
{"formula": "Rb4Al2S5", "space_group": "Pna2_1", "property": "electronic permittivity and Born charges", "method": {"name": "HSE06 perturbation theory, with the ions held, on the structure from r²SCAN+rVV10", "program": "dft", "known_error": "In our tests of HSE06 on 19 crystals without moments, the electronic permittivity was typically 2% from the measured one, and at worst 35% too low."}, "notes": ["The indices and the reflectance, at normal incidence, hold well below the gap and above the vibrations, and the polarisability is by Clausius and Mossotti's relation. A single permittivity is a mean over directions, and the single index and the reflectance follow from the mean electronic permittivity. The principal indices are listed lowest first, and the birefringence is their spread.", "Tensors have x along a and y in the plane of a and b, and a Born tensor is that of the atom at its site's listed position, with a row for each direction of the field. An element's sites are numbered in the structure's order.", "The structure's stability wasn't tested in HSE06.", "The remaining notes are on the crystal's structure and ground state.", "The gap in r²SCAN+rVV10 is typically 20 to 30% too narrow, by our tests."], "caution": "Some of these results are doubtful; see the notes after them.", "values": {"electronic_permittivity": 3.33, "refractive_index": 1.82, "principal_refractive_indices": [1.789, 1.839, 1.843], "birefringence": 0.054, "reflectance_below_the_gap": 0.085, "electronic_polarisability_Å3_per_formula_unit": 32.8, "electronic_permittivity_tensor": [[3.38, 0, 0], [0, 3.2, 0], [0, 0, 3.4]], "born_charges_e": [{"site": "Rb1", "mean": 1.23, "tensor": [[1.16, 0.03, 0.1], [-0.01, 1.25, 0.17], [0.06, 0.13, 1.27]]}, {"site": "Rb2", "mean": 1.28, "tensor": [[1.23, 0.07, 0.09], [0.02, 1.34, 0.16], [0.08, 0.09, 1.26]]}, {"site": "Rb3", "mean": 1.19, "tensor": [[1.11, 0.03, -0.04], [-0.01, 1.18, 0.14], [-0.04, 0.13, 1.29]]}, {"site": "Rb4", "mean": 1.19, "tensor": [[1.11, 0.03, -0.03], [0.01, 1.31, -0.22], [0, -0.18, 1.16]]}, {"site": "Al1", "mean": 2.17, "tensor": [[2.56, -0.45, -0.15], [-0.16, 1.51, -0.06], [-0.2, -0.17, 2.45]]}, {"site": "Al2", "mean": 2.19, "tensor": [[2.47, -0.5, -0.28], [-0.21, 1.64, -0.17], [-0.19, -0.28, 2.47]]}, {"site": "S1", "mean": -1.91, "tensor": [[-1.7, 0.01, 0.17], [0.01, -1.47, 0.16], [0.18, 0.24, -2.55]]}, {"site": "S2", "mean": -1.8, "tensor": [[-1.94, -0.07, 0.39], [-0.14, -1.85, -0.27], [0.32, -0.25, -1.61]]}, {"site": "S3", "mean": -1.82, "tensor": [[-2.39, -0.05, 0.62], [-0.01, -1.49, -0.01], [0.49, 0.01, -1.58]]}, {"site": "S4", "mean": -1.81, "tensor": [[-1.97, -0.14, 0.35], [-0.21, -1.82, -0.28], [0.3, -0.3, -1.64]]}, {"site": "S5", "mean": -1.92, "tensor": [[-1.64, -0.08, -0.11], [-0.04, -1.6, 0.27], [-0.08, 0.35, -2.52]]}]}, "structure": {"cell": {"a": 11.454, "b": 11.455, "c": 9.58}, "sites": [["Rb", "4a", 0.0177, 0.1087, 0], ["Rb", "4a", 0.0533, 0.5779, 0.4778], ["Rb", "4a", 0.2428, 0.3895, 0.739], ["Rb", "4a", 0.2462, 0.0751, 0.6318], ["Al", "4a", 0.0403, 0.7809, 0.9467], ["Al", "4a", 0.2502, 0.7368, 0.7646], ["S", "4a", 0.0081, 0.7467, 0.1702], ["S", "4a", 0.0887, 0.6245, 0.8143], ["S", "4a", 0.102, 0.1177, 0.3364], ["S", "4a", 0.2088, 0.8894, 0.908], ["S", "4a", 0.2366, 0.2869, 0.0437]], "relaxed_in": "r²SCAN+rVV10", "starting_structure": "a calculated one from the Materials Project"}, "ground_state": {"method": "r²SCAN+rVV10", "program": "dft", "energy_above_hull_meV_per_atom": 0, "magnetic_order": "none"}, "notes_on_the_results": {"notes": ["Those differ slightly, which adds to the error of any difference between the runs, and can by itself fail a check.", "The field's k-mesh was a little too coarse. So HSE06's response is corrected by two thirds of the change that r²SCAN shows from that mesh to a converged one, since HSE06's electronic permittivity changed by about that share in our tests. Uncorrected, the mean electronic permittivity is 3.27."]}, "run_times": {"this_property": ["HSE06 single point (44 atoms, 2 k-points): 24 s on 16 vCPUs (Intel Xeon).", "HSE06 DFPT permittivity and Born charges with their ground state (44 atoms, 2 k-points): 48 min on 32 vCPUs (Intel Xeon).", "r²SCAN DFPT permittivity and Born charges with their ground state (44 atoms, 2 k-points): 3.0 min on 16 vCPUs (Intel Xeon).", "r²SCAN DFPT permittivity and Born charges with their ground state (44 atoms, 8 k-points, further k-points of its own for the field's response): 70 s on 16 vCPUs (Intel Xeon).", "Together these used 27 vCPU-hours."]}}